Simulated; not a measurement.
{"formula": "Na2PbRu3O8", "space_group": "R3m", "property": "relaxed structure and formation energy", "method": {"name": "r²SCAN", "program": "our DFT code", "known_error": "On oxides and halides in our tests, it missed measured formation enthalpies by 0.07 eV per atom and volumes by 1% on average. Its competing phases and elements may have used any of our builds. Put on one zero, their energies agreed within 0.13 meV per atom in nine of ten, but about one magnetic run in fifty ended in another state."}, "notes": ["A learned potential took the relaxation's first steps, and DFT finished it. No distortion of lower symmetry was looked for, except any that an order of spins or orbitals brings, so the crystal may be unstable against one.", "The values with spin–orbit coupling rest on a further run, with no atom moved and the spins started along c. All the others leave it out. In our tests on six compounds, our DFT code and VASP differed by 0.01 eV per atom on average in the coupling's effect on the formation energy.", "The hull is built from a list of measured and predicted phases of these elements, in the same method. Most of those were relaxed by a learned potential and then loosely by DFT, which in a few left the potential's cell as it was.", "In our tests the cohesive energies of 22 transition metals missed by 0.4 eV per atom on average, and a compound carries its elements' errors in proportion.", "Without spin–orbit coupling, which lowers free atoms of Tl, Pb, Bi and Po, the cohesive energy is too high.", "A label such as Na1 counts that element's sites, in the structure's order.", "The formation energy is relative to bcc Na, fcc Pb, hcp Ru and O₂ molecules.", "Our list of phases has no other structure of this formula, so none was compared.", "Its gap is called direct or indirect in the zone of the magnetic cell, which is twice as large as the crystal's primitive cell and folds its bands.", "The magnetic orders were compared without spin–orbit coupling, which is strong on Ru, and can change which is lowest.", "r²SCAN can choose the wrong magnetic order, or give one to a crystal that really has none."], "caution": "Some of these results are doubtful; see the notes after them.", "structure": {"cell": {"a": 6.012, "c": 17.488}, "sites": [["Na", "3a", 0, 0, 0], ["Na", "3a", 0, 0, 0.3742], ["Pb", "3a", 0, 0, 0.6292], ["Ru", "9b", 0.1764, 0.8236, 0.8354], ["O", "3a", 0, 0, 0.2409], ["O", "3a", 0, 0, 0.7816], ["O", "9b", 0.1507, 0.8493, 0.1032], ["O", "9b", 0.1813, 0.8187, 0.5622]], "relaxed_in": "r²SCAN", "before_relaxation": {"source": "a calculated one from the Alexandria database", "space_group": "R3m", "cell": {"a": 6.094, "c": 17.675}, "sites": [["Na", "3a", 0, 0, 0], ["Na", "3a", 0, 0, 0.3751], ["Pb", "3a", 0, 0, 0.6287], ["Ru", "9b", 0.1767, 0.8233, 0.8356], ["O", "3a", 0, 0, 0.2416], ["O", "3a", 0, 0, 0.7813], ["O", "9b", 0.1505, 0.8495, 0.103], ["O", "9b", 0.1822, 0.8178, 0.5631]]}}, "values": {"formation_energy_eV_per_atom": -1.296, "energy_above_hull_meV_per_atom": 57, "cohesive_energy_eV_per_atom": 4.62, "band_gap_eV": 0.35, "gap_is_direct": false, "least_direct_gap_eV": 0.38, "density_g_per_cm3": 6.23, "volume_Å3_per_atom": 13.03, "magnetic_order": "antiferromagnetic", "kind_of_order_is_decided_in_this_method": true, "net_moment_μB_per_formula_unit": 0.0, "formation_energy_with_spin_orbit_eV_per_atom": -1.28, "band_gap_with_spin_orbit_eV": 0.32, "dimensions_of_bonding": 3, "is_polar": true, "nearest_neighbours_Å": {"Ru–O": 1.97, "Na–O": 2.19, "Pb–O": 2.22}, "neighbours": {"Na1": "6 O (3 at 2.39 and 3 at 2.42 Å)", "Na2": "4 O (3 at 2.19 and 1 at 2.33 Å) [NaO₄, with angles of 97 and 120°]", "Pb": "4 O (3 at 2.22 and 1 at 2.66 Å) [PbO₄, with angles of 95 and 122°]", "Ru": "6 O (2 at 1.97, 2 at 2.02 and 2 at 2.06 Å) [RuO₆ octahedron, angles 77 to 97°]", "O1": "3 Ru at 2.06 Å and 1 Na at 2.33 Å", "O2": "3 Ru at 2.06 Å and 1 Pb at 2.66 Å", "O3": "2 Ru at 1.97 Å (92° apart) and 2 Na at 2.19 and 2.39 Å", "O4": "2 Ru at 2.02 Å (104° apart), 1 Pb at 2.22 Å and 1 Na at 2.42 Å"}, "shortest_distances_of_other_pairs_Å": {"Ru–Ru": 2.83, "Na–Ru": 3.37, "Na–Pb": 3.53, "Na–Na": 3.54, "Pb–Ru": 3.74}, "lowest_mixture_of_other_formulas": [{"formula": "Na2RuO3", "space_group": "C2/c", "share_of_atoms": 0.429, "formation_energy_eV_per_atom": -1.533, "structure_is_from": "the Materials Project"}, {"formula": "Pb4Ru4O13", "space_group": "F-43m", "share_of_atoms": 0.375, "formation_energy_eV_per_atom": -1.261, "structure_is_from": "the Materials Project"}, {"formula": "RuO2", "space_group": "P4_2/mnm", "share_of_atoms": 0.188, "formation_energy_eV_per_atom": -1.193, "structure_is_from": "the Materials Project"}, {"formula": "Ru", "share_of_atoms": 0.009}], "energy_above_that_mixture_meV_per_atom": 57}, "notes_on_the_results": {"notes": ["Through its 6 O, Na1 shares edges with 6 Ru, and corners with 3 Na (Na–O–Na 101°) and 3 Pb. Through its 4 O, Na2 shares corners with 3 Na (Na–O–Na 101°) and 9 Ru. Through its 4 O, Pb shares corners with 3 Na and 9 Ru. Through its 6 O, Ru shares edges with 2 Na and 4 Ru, and corners with 3 Na and 3 Pb.", "In its magnetic order, a distortion strains the crystal by up to 0.6% and shifts atoms by up to 0.03 Å, which is averaged out in the structure that is given.", "Spin–orbit coupling changes the gap by at most a third, and on average narrows the direct gaps by under a third of the least one, so the bands are taken not to be inverted by it.", "Without a U, the gap in r²SCAN of a compound with moments on an open d shell can be several times too narrow."]}, "run_times": {"relaxation_and_ground_state": ["The learned potential PET-MAD, first guess at the structure, which DFT may not use (14 atoms): 13 s on 4 vCPUs (AMD EPYC).", "Our DFT code, r²SCAN single point, 9 runs: from 13 s (14 atoms, 108 k-points, spin-polarised, light settings) to 33 s (14 atoms, 98 k-points, spin-polarised, light settings) on 4 vCPUs (Intel Xeon), summing to 3.3 min.", "Our DFT code, r²SCAN single point, 7 runs (28 atoms, spin-polarised): from 7 s (64 k-points, light settings) to 28 s (96 k-points) on 16 vCPUs, summing to 2.0 min.", "Our DFT code, r²SCAN relaxation, 3 runs (spin-polarised): from 16 s (14 atoms, 245 k-points, 9 steps) to 62 s (28 atoms, 60 k-points, 8 steps) on 16 vCPUs, summing to 2.0 min.", "Our DFT code, r²SCAN single point with band energies, 3 runs (28 atoms, spin-polarised): from 24 s (36 k-points, bands at 11 k-points) to 2.2 min (96 k-points, bands at 119 k-points) on 16 vCPUs (Intel Xeon), summing to 3.6 min.", "Our DFT code, r²SCAN+SOC single point with band energies, 2 runs (28 atoms, 36 k-points): 66 s (bands at 11 k-points) and 72 s (with a search for the band edges over many further k-points) on 16 vCPUs.", "Together these used 2.9 vCPU-hours."]}}